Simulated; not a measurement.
{"formula": "KUSi2O7", "space_group": "P4/mbm", "property": "magnetic ground state among collinear orders", "method": {"name": "r²SCAN+U (U = 1 eV on uranium)", "program": "dft", "known_error": "On oxides and halides of Ce and uranium we have tested it on only two measured magnets, which are too few to give its error."}, "notes": ["The moments are spins alone, and a site's is that within a sphere whose radius is about 0.4 of its atom's shortest bond.", "The values with spin–orbit coupling rest on a further run, with no atom moved and the spins started along c. All the others leave it out. A small change in an actinide's spin doesn't show that the coupling matters little.", "The moments on uranium are the spins alone, without the orbital moment, which opposes the spin and is usually as large or larger. The real moments on uranium, and their order, may be quite different, or they may vanish.", "In our tests on UO₂, CeO₂ and CeF₃, the gap in r²SCAN+U was about 1 to 3 eV too narrow (against the measured gaps in Chen and Kaltsoyannis, J. Phys. Chem. C 126, 11426, 2022; Lukens et al., Chemical Science, 2023; and Itoh et al., Journal of Luminescence, 2009).", "With spin–orbit coupling a gap in r²SCAN+U is usually too narrow, so it needn't be nearer the real one than the gap without."], "caution": "Some of these results are doubtful; see the notes after them.", "values": {"magnetic_order": "antiferromagnetic", "kind_of_order_is_decided_in_this_method": true, "net_moment_μB_per_formula_unit": 0.0, "site_moments_μB": {"U": [0.89, -0.89]}, "with_spin_orbit": {"sizes_of_spin_moments_μB": {"U": 0.82}}, "without_it_on_the_same_k_points": {"sizes_of_spin_moments_μB": {"U": 0.89}}, "list_of_orders": [{"order": "the ground state's order (spins opposed in all of the U–U pairs at 4.15 Å and all at 6.50 Å)", "energy_meV_per_magnetic_atom": -8.9}, {"order": "spins opposed in all of the U–U pairs at 4.15 Å and half at 6.50 Å", "energy_meV_per_magnetic_atom": -8.7}, {"order": "spins opposed in all of the U–U pairs at 4.15 Å and none at 6.50 Å", "energy_meV_per_magnetic_atom": -8.7}, {"order": "spins opposed in half of the U–U pairs at 4.15 Å and half at 6.50 Å", "energy_meV_per_magnetic_atom": -4.5}, {"order": "parallel spins", "energy_meV_per_magnetic_atom": 0}]}, "structure": {"cell": {"a": 9.192, "c": 8.293}, "sites": [["K", "4g", 0.1801, 0.6801, 0], ["U", "4e", 0, 0, 0.2503], ["Si", "8k", 0.3804, 0.8804, 0.3054], ["O", "2a", 0, 0, 0], ["O", "2b", 0, 0, 0.5], ["O", "4f", 0, 0.5, 0.243], ["O", "4h", 0.3785, 0.8785, 0.5], ["O", "16l", 0.0728, 0.2249, 0.2319]], "relaxed_in": "r²SCAN+U (U = 1 eV on uranium)", "starting_structure": "a measured one from the Crystallography Open Database"}, "ground_state": {"method": "r²SCAN+U", "program": "dft", "energy_above_hull_meV_per_atom": 0}, "notes_on_the_results": {"notes": ["By their coarse meshes of k-points, the list's energies can be several meV off.", "Spins are opposed in all of the U–U pairs at 4.15 Å. The spins form alternating (101) layers, 3.1 Å apart. The pairs that O bridges at over 140° are U–O–U at 4.15 Å (180°), all opposed.", "This is the lowest state found from 14 collinear starts. The list's distances and energies, per U, are from rougher runs with fewer k-points, on the structure relaxed from parallel spins. With the full k-points, and relaxed only where that promised a gain, this state lies 9.0 meV per U below parallel spins. Relaxing this order promised next to no gain, so its structure is the one to which the parallel start relaxed. The list leaves out further states, from −4.4 up.", "The electrons with a U may settle in several states, and this is the lowest that a search found in this cell.", "The ground state's band edges weren't searched for again with spin–orbit coupling, so its gap with that may be too wide."]}}